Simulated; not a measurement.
{"formula": "Sr2Ru3O10", "space_group": "P-1", "property": "Bader charges", "method": {"name": "r²SCAN, with Bader's analysis of the density", "program": "our DFT code", "known_error": "In our tests on over 100 crystals, our DFT code's and VASP's mean charges of an element differed by 0.01 e in the median, and by about 0.3 e at most, in perchlorates, where our DFT code's match a calculation with all the electrons."}, "notes": ["Sites are numbered by element in the order of the structure's list, and are given only where an element's atoms differ by 0.05 e or more.", "A Bader charge is not an oxidation state: in a salt it's usually smaller, and in an alloy it also counts how the atoms share the space.", "Our own script averages the atoms' charges, and gives any maximum of the density on a bond between two like atoms of a non-metal or metalloid to those atoms.", "The remaining notes are on the crystal's structure and ground state.", "r²SCAN can choose the wrong magnetic order, or give one to a crystal that really has none."], "caution": "The crystal's structure or ground state is in some doubt; see the notes after the results.", "structure": {"cell": {"a": 5.69, "b": 7.698, "c": 9.467, "alpha": 69.17, "beta": 73.08, "gamma": 89.65}, "sites": [["Sr", "2i", 0.1117, 0.7286, 0.2799], ["Sr", "2i", 0.2124, 0.3031, 0.0789], ["Ru", "2i", 0.2641, 0.0022, 0.4993], ["Ru", "2i", 0.3165, 0.9743, 0.8676], ["Ru", "2i", 0.4098, 0.5181, 0.6687], ["O", "1a", 0, 0, 0], ["O", "1d", 0.5, 0, 0], ["O", "2i", 0.0139, 0.1659, 0.4668], ["O", "2i", 0.1217, 0.5369, 0.7961], ["O", "2i", 0.1485, 0.9702, 0.721], ["O", "2i", 0.2798, 0.721, 0.9685], ["O", "2i", 0.2841, 0.5067, 0.5036], ["O", "2i", 0.36, 0.0271, 0.2772], ["O", "2i", 0.3601, 0.2571, 0.7726], ["O", "2i", 0.3705, 0.4599, 0.2363], ["O", "2i", 0.4774, 0.8, 0.5481]], "relaxed_in": "r²SCAN", "starting_structure": "a calculated one from the Alexandria database"}, "values": {"mean_charges_e": {"Sr": 1.69, "Ru": 2.15, "O": -0.98}, "charges_of_unlike_sites_e": {"Ru1": 2.05, "Ru2": 2.15, "Ru3": 2.25, "O1": -1.09, "O2": -1.06, "O3": -0.89, "O4": -0.91, "O5": -1.02, "O6": -0.95, "O7": -1.04, "O8": -1.05, "O9": -1.06, "O10": -0.9, "O11": -0.95}, "mean_basin_volumes_Å3": {"Sr": 16.5, "Ru": 9.5, "O": 12.3}}, "ground_state": {"method": "r²SCAN", "program": "our DFT code", "energy_above_hull_meV_per_atom": 47, "magnetic_order": "antiferromagnetic"}, "notes_on_the_results": {"notes": ["The remaining notes are on the crystal's structure and ground state.", "The crystal's relaxation began in space group C2/m with 30 atoms in the primitive cell, and didn't keep that symmetry.", "Without a U, the gap in r²SCAN of a compound with moments on an open d shell can be several times too narrow.", "The ground state leaves out spin–orbit coupling, which is strong on Ru, and can change or remove the moments, and with them the order and any gap."]}, "run_times": {"this_property": ["Our DFT code, r²SCAN single point with Bader charges (30 atoms, 324 k-points, spin-polarised): 6.7 min on 16 vCPUs (AMD EPYC)."]}}